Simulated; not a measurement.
{"formula": "Ni5RuGa6", "space_group": "Cmmm", "property": "orbital make-up of the electronic states", "method": {"name": "r²SCAN, with Löwdin's projections of the states", "program": "our DFT code", "known_error": "In our tests on 61 crystals, our DFT code and VASP agreed within 0.05 eV on a centre and 1 point on a share nine times in ten, but another choice of orbitals often changes a share by 10 to 60% of itself, and typically moves a centre by 0.1 eV, or by 0.3 for an early metal's d and 0.7 for a metal's p."}, "notes": ["Our DFT code projects the states on free atoms' orbitals, made orthogonal by Löwdin's method, and our own script averages over energy, so counts and shares are approximate.", "A shell's centre is the mean energy of the middle 80% of its filled states, over all its element's atoms, and its marks are the means around their 10% and 90% points. Its count includes its share of the bonds, so a formally empty shell has one too.", "Energies are from the Fermi level, and states are counted down to −12 eV, or −17 for Ga 4s and Ga 4p. A shell may have gaps between its marks, so its centre is a mean and needn't be a level. Weight in a distant band can pull a mark far out, and the centre too.", "Densities of states are of both spins, and are converged to about 5%, except beside narrow peaks and in dips. Those at the Fermi level are averaged over about 0.1 eV, so beside a steep edge they take in its tail.", "The rest of the states lies in shells that aren't named, such as most elements' outer s, or in no orbital, as between the atoms. Most metals' empty p shells aren't projected on, so their neighbours' counts and shares take in part of that weight."], "values": {"filled_shells": {"Ni 3d": {"electrons_per_atom": 8.9, "centre_eV": -2.23, "lower_mark_eV": -3.9, "upper_mark_eV": -1.1}, "Ru 4d": {"electrons_per_atom": 7.6, "centre_eV": -2.74, "lower_mark_eV": -5.7, "upper_mark_eV": -0.9}, "Ga 4s": {"electrons_per_atom": 1.0, "centre_eV": -7.95, "lower_mark_eV": -10.9, "upper_mark_eV": -4.5}, "Ga 4p": {"electrons_per_atom": 2.3, "centre_eV": -4.78, "lower_mark_eV": -9.3, "upper_mark_eV": -1.4}}, "states_at_the_fermi_level_per_eV_per_atom": 0.44, "mean_states_per_eV_per_atom_in_ranges_from_the_fermi_level": {"−1.5 to 0 eV": 0.64, "−0.3 to 0 eV": 0.51, "0 to 0.3 eV": 0.46, "0 to 1.5 eV": 0.32}, "shares_at_the_fermi_level_percent": {"Ni 3d": 50, "Ga 4p": 24, "Ru 4d": 16, "Ga 4s": 4, "the rest": 6}, "states_at_the_fermi_level_per_eV_per_atom_of_its_element": {"Ni 3d": 0.53, "Ru 4d": 0.84, "Ga 4s": 0.038, "Ga 4p": 0.21}}, "structure": {"cell": {"a": 4.145, "b": 12.492, "c": 5.672}, "sites": [["Ni", "2a", 0, 0, 0], ["Ni", "4i", 0, 0.3307, 0], ["Ni", "4j", 0, 0.3365, 0.5], ["Ru", "2d", 0, 0, 0.5], ["Ga", "4l", 0, 0.5, 0.2398], ["Ga", "8n", 0, 0.1697, 0.2482]], "relaxed_in": "r²SCAN", "starting_structure": "a calculated one from the Alexandria database"}, "ground_state": {"method": "r²SCAN", "program": "our DFT code", "energy_above_hull_meV_per_atom": 55, "magnetic_order": "none"}, "notes_on_the_results": {"notes": ["Within 1.5 eV of the Fermi level the density of states, per eV and atom and averaged over about 0.1 eV, is highest (1.65) at the lower end of that range. Within 1.5 eV of the Fermi level it is lowest (0.19) at +1.40 eV."]}, "run_times": {"this_property": ["Our DFT code, r²SCAN single point with density of states (12 atoms, 486 k-points, 3,468-point k-mesh for the density of states): 78 s on 16 vCPUs (Intel Xeon)."]}}